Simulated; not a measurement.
{"formula": "CsK(H6TeO6)(SO4)", "space_group": "P2_1/c", "property": "orbital make-up of the electronic states", "method": {"name": "r²SCAN, with Löwdin's projections of the states", "program": "our DFT code", "known_error": "In our tests on 61 crystals, our DFT code and VASP agreed within 0.05 eV on a centre and 1 point on a share nine times in ten, but another choice of orbitals often changes a share by 10 to 60% of itself, and typically moves a centre by 0.1 eV, or by 0.3 for an early metal's d and 0.7 for a metal's p."}, "notes": ["Our DFT code projects the states on free atoms' orbitals, made orthogonal by Löwdin's method, and our own script averages over energy, so counts and shares are approximate.", "A shell's centre is the mean energy of the middle 80% of its filled states, over all its element's atoms, and its marks are the means around their 10% and 90% points. Its count includes its share of the bonds, so a formally empty shell has one too.", "What a shell has below the lowest energy that is counted, as in the 2s bands of N, O and F, is left out, so its count can be short.", "Energies are from the valence-band top, and states are counted down to −12 eV, or −17 for Cs 5p, K 3p and Te 5s. A shell may have gaps between its marks, so its centre is a mean and needn't be a level. Weight in a distant band can pull a mark far out, and the centre too.", "The shares of the highest filled and the lowest empty state are means over any states that are degenerate with them. Those within 0.3 eV can differ, since a flatter band nearby can outweigh that state.", "The rest of the states lies in shells that aren't named, such as most elements' outer s, or in no orbital, as between the atoms. Most metals' empty p shells aren't projected on, so their neighbours' counts and shares take in part of that weight.", "The empty d shell of Cs isn't projected on, so the other atoms' shares take in part of that weight.", "These states are calculated without spin–orbit coupling, which would split Cs 5p and Te 5p.", "The remaining notes are on the crystal's structure and ground state.", "The gap in r²SCAN is typically 20 to 30% too narrow, by our tests."], "values": {"filled_shells": {"Cs 5p": {"electrons_per_atom": 6.0, "centre_eV": -5.51, "lower_mark_eV": -6.0, "upper_mark_eV": -4.5}, "K 3p": {"electrons_per_atom": 6.0, "centre_eV": -10.79, "lower_mark_eV": -10.9, "upper_mark_eV": -10.6}, "H 1s": {"electrons_per_atom": 0.3, "centre_eV": -6.31, "lower_mark_eV": -9.3, "upper_mark_eV": -3.3}, "Te 5s": {"electrons_per_atom": 0.8, "centre_eV": -10.48, "lower_mark_eV": -10.8, "upper_mark_eV": -8.2}, "Te 5p": {"electrons_per_atom": 1.4, "centre_eV": -6.12, "lower_mark_eV": -7.2, "upper_mark_eV": -3.1}, "S 3p": {"electrons_per_atom": 1.2, "centre_eV": -5.55, "lower_mark_eV": -6.6, "upper_mark_eV": -3.7}, "O 2p": {"electrons_per_atom": 5.0, "centre_eV": -2.67, "lower_mark_eV": -6.7, "upper_mark_eV": -0.3}}, "shares_within_0.3_eV_of_the_valence_band_top_percent": {"O 2p": 99, "the rest": 1}, "shares_within_0.3_eV_of_the_conduction_band_bottom_percent": {"O 2p": 42, "Te 5s": 29, "H 1s": 4, "the rest": 25}, "shares_of_the_highest_filled_state_percent": {"O 2p": 99, "the rest": 1}, "shares_of_the_lowest_empty_state_percent": {"O 2p": 36, "Te 5s": 25, "H 1s": 4, "the rest": 34}}, "structure": {"cell": {"a": 12.594, "b": 6.574, "c": 15.12, "beta": 126.33}, "sites": [["Cs", "4e", 0.002, 0.2215, 0.1361], ["K", "4e", 0.4673, 0.2081, 0.3489], ["H", "4e", 0.0512, 0.2362, 0.4305], ["H", "4e", 0.2509, 0.5155, 0.8824], ["H", "4e", 0.2541, 0.036, 0.8677], ["H", "4e", 0.2942, 0.5631, 0.6078], ["H", "4e", 0.3115, 0.5186, 0.1416], ["H", "4e", 0.476, 0.7007, 0.4119], ["Te", "4e", 0.2891, 0.2421, 0.5167], ["S", "4e", 0.2238, 0.7474, 0.2292], ["O", "4e", 0.091, 0.7005, 0.1982], ["O", "4e", 0.1296, 0.2422, 0.007], ["O", "4e", 0.1963, 0.115, 0.8789], ["O", "4e", 0.2243, 0.7335, 0.1311], ["O", "4e", 0.2371, 0.5144, 0.9404], ["O", "4e", 0.2632, 0.5445, 0.7753], ["O", "4e", 0.3202, 0.5971, 0.3129], ["O", "4e", 0.358, 0.0131, 0.1028], ["O", "4e", 0.3709, 0.0925, 0.6519], ["O", "4e", 0.4469, 0.2304, 0.5238]], "relaxed_in": "r²SCAN", "starting_structure": "a calculated one from the Materials Project"}, "ground_state": {"method": "r²SCAN", "program": "our DFT code", "energy_above_hull_meV_per_atom": 0, "magnetic_order": "none"}, "notes_on_the_results": {"notes": ["The highest energy at which Cs 5p holds most of the states is −5.40 eV, with no empty range between that and the next filled states. The highest energy at which K 3p holds most of the states is −10.70 eV, and the next band begins 0.10 eV above that.", "The remaining notes are on the crystal's structure and ground state.", "The crystal's relaxation began in space group Pc with 80 atoms in the primitive cell, and ended within 0.03 Å of the higher symmetry of space group P2_1/c."]}, "run_times": {"this_property": ["Our DFT code, r²SCAN single point with density of states (80 atoms, 36 k-points, 225-point k-mesh for the density of states): 12 min on 16 vCPUs (AMD EPYC)."]}}